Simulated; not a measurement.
{"formula": "Sc3Pt4Al", "space_group": "P4/mmm", "property": "plasma frequency and Fermi velocity", "method": {"name": "r²SCAN", "program": "The DFT code and BoltzTraP2 26.3.1", "known_error": "In our tests on 28 metals, its plasma frequencies missed the measured ones by 13% in the median and were mostly too high, most of all in the magnets Fe and FeSn, at 1.7 and 2.6 times the measured."}, "notes": ["BoltzTraP2 interpolated the bands from 363 irreducible k-points. The sums over the Fermi surface are at 300 K, without spin–orbit coupling. The plasma frequency is Drude's, unscreened. All electrons are taken to have one mean free path λ, which isn't calculated. Correlations that make electrons heavier are left out."], "structure": {"cell": {"a": 3.209, "c": 13.107}, "sites": [["Sc", "1a", 0, 0, 0], ["Sc", "2g", 0, 0, 0.2602], ["Pt", "2h", 0.5, 0.5, 0.1325], ["Pt", "2h", 0.5, 0.5, 0.3904], ["Al", "1b", 0, 0, 0.5]], "relaxed_in": "r²SCAN", "starting_structure": "a calculated one from the Alexandria database"}, "values": {"plasma_frequency_eV": 5.92, "rms_fermi_velocity_1e5_m_per_s": 7.14, "resistivity_times_mean_free_path_1e-16_ohm_m2": 10.5, "lowest_plasma_frequency_eV": 4.32, "highest_plasma_frequency_eV": 6.57, "resistivity_times_mean_free_path_along_best_axis_1e-16_ohm_m2": 8.85, "resistivity_times_mean_free_path_along_worst_axis_1e-16_ohm_m2": 16.4}, "ground_state": {"method": "r²SCAN", "program": "dft", "energy_above_hull_meV_per_atom": 60, "magnetic_order": "none"}, "notes_on_the_results": {"notes": ["The plasma frequency is 6.57 eV in the ab plane and 4.32 along c, with a root mean square of 5.92. On their own k-mesh, these sums have 0.44 states per eV and atom at the Fermi level.", "The resistivity times λ is 8.85 × 10⁻¹⁶ Ω m² in the ab plane and 16.4 along c, with a harmonic mean of 10.5."]}, "run_times": {"this_property": ["r²SCAN single point with band energies, 2 runs (8 atoms, 324 k-points): 14 s (bands at 72 k-points) and 17 s (bands at 162 k-points) on 4 vCPUs (AMD EPYC).", "r²SCAN single point with band energies, 3 runs (8 atoms, 324 k-points): from 9 s (bands at 320 k-points) to 10 s (bands at 363 k-points) on 16 vCPUs (AMD EPYC), summing to 29 s.", "BoltzTraP2, band interpolation and Boltzmann transport, 3 runs (8 atoms, 6 bands): from 12 s (363 irreducible k-points) to 19 s (162 irreducible k-points) on 4 vCPUs (AMD EPYC), summing to 46 s.", "Together these used 13 vCPU-minutes."]}}